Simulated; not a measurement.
{"formula": "C14H19NO", "space_group": "Pc", "property": "Bader charges", "method": {"name": "r²SCAN+rVV10, with Bader's analysis of the density", "program": "our DFT code", "known_error": "In our tests on over 100 crystals, our DFT code's and VASP's mean charges of an element differed by 0.01 e in the median, and by about 0.3 e at most, in perchlorates, where our DFT code's match a calculation with all the electrons."}, "notes": ["Sites are numbered by element in the order of the structure's list, and are given only where an element's atoms differ by 0.05 e or more.", "A Bader charge is not an oxidation state: in a salt it's usually smaller, and in an alloy it also counts how the atoms share the space.", "Our own script averages the atoms' charges, and gives any maximum of the density on a bond between two like atoms of a non-metal or metalloid to those atoms.", "The remaining notes are on the crystal's structure and ground state.", "In a crystal of molecules, the gap in r²SCAN+rVV10 was typically 35 to 45% narrower than by G₀W₀ in our tests."], "structure": {"cell": {"a": 5.013, "b": 8.875, "c": 13.496, "beta": 106.95}, "sites": [["C", "2a", 0, 0.0201, 0], ["C", "2a", 0.0874, 0.0906, 0.0906], ["C", "2a", 0.1697, 0.091, 0.4603], ["C", "2a", 0.194, 0.4546, 0.786], ["C", "2a", 0.1956, 0.3472, 0.8611], ["C", "2a", 0.248, 0.2292, 0.5318], ["C", "2a", 0.3711, 0.0712, 0.1669], ["C", "2a", 0.4209, 0.4494, 0.2974], ["C", "2a", 0.4238, 0.6651, 0.716], ["C", "2a", 0.4189, 0.0896, 0.7089], ["C", "2a", 0.4246, 0.3354, 0.9485], ["C", "2a", 0.4808, 0.7983, 0.1323], ["C", "2a", 0.6491, 0.4611, 0.3857], ["C", "2a", 0.6507, 0.432, 0.961], ["H", "2a", 0.0187, 0.2725, 0.8519], ["H", "2a", 0.0156, 0.4629, 0.7173], ["H", "2a", 0.0599, 0.2702, 0.549], ["H", "2a", 0.1501, 0.1562, 0.3185], ["H", "2a", 0.2383, 0.1256, 0.7328], ["H", "2a", 0.2481, 0.3546, 0.1472], ["H", "2a", 0.3156, 0.3178, 0.488], ["H", "2a", 0.366, 0.0367, 0.4579], ["H", "2a", 0.425, 0.2506, 1.0062], ["H", "2a", 0.5317, 0.0926, 0.127], ["H", "2a", 0.5351, 0.3098, 0.6721], ["H", "2a", 0.5942, 0.157, 0.3047], ["H", "2a", 0.5989, 0.0882, 0.7784], ["H", "2a", 0.6146, 0.3481, 0.1918], ["H", "2a", 0.6677, 0.1633, 0.6129], ["H", "2a", 0.8266, 0.3873, 0.3939], ["H", "2a", 0.8314, 0.4224, 0.0285], ["H", "2a", 0.789, 0.0388, 0.9504], ["H", "2a", 0.9452, 0.1649, 0.1147], ["O", "2a", 0.0145, 0.1327, 0.358], ["N", "2a", 0.4056, 0.1797, 0.2522]], "relaxed_in": "r²SCAN+rVV10", "starting_structure": "a measured one from the Crystallography Open Database"}, "values": {"mean_charges_e": {"C": 0.07, "H": 0.07, "O": -1.2, "N": -1.09}, "charges_of_unlike_sites_e": {"C1": -0.07, "C2": -0.08, "C3": 0.55, "C4": -0.04, "C5": -0.03, "C6": 0.01, "C7": 0.36, "C8": -0.02, "C9": 0.34, "C10": 0.02, "C11": -0.05, "C12": 0.02, "C13": -0.05, "C14": -0.05, "H1": 0.05, "H2": 0.03, "H3": -0.01, "H4": 0.61, "H5": 0.01, "H6": 0.01, "H7": 0.02, "H8": 0.0, "H9": 0.04, "H10": -0.01, "H11": 0.0, "H12": 0.42, "H13": 0.01, "H14": 0.0, "H15": 0.0, "H16": 0.08, "H17": 0.03, "H18": 0.04, "H19": 0.03}, "mean_basin_volumes_Å3": {"C": 9.6, "H": 6.4, "O": 16.8, "N": 11.8}}, "ground_state": {"method": "r²SCAN+rVV10", "program": "our DFT code", "energy_above_hull_meV_per_atom": 147, "magnetic_order": "none"}, "run_times": {"this_property": ["Our DFT code, r²SCAN+rVV10 single point with Bader charges (70 atoms, 72 k-points): 33 s on 16 vCPUs (AMD EPYC)."]}}